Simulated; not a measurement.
{"formula": "C5H15Cl2NPW", "space_group": "P-1", "property": "effective masses", "method": {"name": "r²SCAN+rVV10 without spin–orbit coupling or phonons, as the bare bands' conductivity masses, averaged over each edge's carriers at 300 K", "program": "The DFT code and BoltzTraP2 26.3.1"}, "notes": ["A carrier's mass is the harmonic mean over directions.", "The distance to the next band is the least at one k-point, among the states within 0.1 eV of the edge.", "A density-of-states mass gives the effective density of states at 300 K, and can lie under the conductivity mass where a band isn't parabolic.", "Spin–orbit coupling on its heavy atoms can change the masses markedly.", "Values are capped at 50 mₑ. A heavier mass is only rough, and the interpolation's noise can make it far too light.", "Coordinates of k are in the reciprocal axes of the conventional cell.", "The remaining notes are on the crystal's structure and ground state.", "In a crystal of molecules, the gap in r²SCAN+rVV10 was typically 35 to 45% narrower than by G₀W₀ in our tests."], "structure": {"cell": {"a": 7.284, "b": 8.831, "c": 9.176, "alpha": 105.78, "beta": 108.31, "gamma": 94.75}, "sites": [["N", "2i", 0.2021, 0.2995, 0.4907], ["H", "2i", 0.0634, 0.2843, -0.0104], ["H", "2i", 0.0804, 0.0597, 0.4373], ["H", "2i", 0.1022, 0.985, 0.8661], ["H", "2i", 0.1804, 0.4444, 0.174], ["H", "2i", 0.2038, 0.2462, 0.1701], ["H", "2i", 0.2444, 0.9512, 0.0478], ["H", "2i", 0.2523, 0.4856, 0.9], ["H", "2i", 0.2746, 0.089, 0.3663], ["H", "2i", 0.3312, 0.3719, 0.5136], ["H", "2i", 0.3016, 0.6586, 0.0717], ["H", "2i", 0.3223, 0.161, 0.7233], ["H", "2i", 0.343, 0.9453, 0.8916], ["H", "2i", 0.3809, -0.0105, 0.604], ["H", "2i", 0.4359, 0.6509, 0.9376], ["H", "2i", 0.5156, 0.1827, 0.6466], ["W", "2i", 0.0463, 0.6355, 0.5289], ["C", "2i", 0.1046, 0.3202, 0.1209], ["C", "2i", 0.2099, 0.9171, 0.9169], ["C", "2i", 0.2243, 0.1331, 0.4685], ["C", "2i", 0.2936, 0.6156, 0.9461], ["C", "2i", 0.37, 0.1153, 0.6206], ["P", "2i", 0.1121, 0.7028, 0.8249], ["Cl", "2i", 0.0823, 0.7186, 0.3093], ["Cl", "2i", 0.4043, 0.6751, 0.6309]], "relaxed_in": "r²SCAN+rVV10", "starting_structure": "a measured one from the Crystallography Open Database"}, "values": {"electron_mass_mₑ": 5.8, "electron_masses_by_direction_mₑ": {"at 9° from a": 2.8, "at 16° from [01−1]": 8.5, "at 16° from [111]": 20}, "electron_density_of_states_mass_mₑ": 4.7, "effective_density_of_conduction_states_at_300_K_per_cm3": 2.6e+20, "conduction_bottom_at": "Γ", "distance_to_the_next_conduction_band_eV": 0.62, "hole_mass_mₑ": 8.8, "hole_masses_by_direction_mₑ": {"at 4° from a": 3.5, "at 9° from b": 20, "normal to the ab plane": "over 50"}, "hole_density_of_states_mass_mₑ": 8.4, "effective_density_of_valence_states_at_300_K_per_cm3": 6.1e+20, "valence_top_at": "zone-boundary point k = (0, 0.5, −0.5)", "distance_to_the_next_valence_band_eV": 0.47}, "ground_state": {"method": "r²SCAN+rVV10", "program": "dft", "energy_above_hull_meV_per_atom": 82, "magnetic_order": "none"}, "notes_on_the_results": {"notes": ["Holes, whose edge lies at the zone-boundary point k = (0, 0.5, −0.5): 3.45 mₑ at 4° from a, 20.3 at 9° from b and 1400 normal to the ab plane, with a harmonic mean of 8.82. Their density-of-states mass, with all bands and valleys, is 8.40 mₑ. At the edge's own wavevector, the next band lies 0.57 eV lower. Among the states within 0.1 eV of the edge, that vertical distance falls to about 0.47 eV."], "on_the_method": {"known_error": "We have no test on crystals of molecules or on bands as narrow as its electrons' and holes', whose masses depend strongly on the functional, and whose real carriers often hop as small polarons."}}, "run_times": {"this_property": ["r²SCAN+rVV10 single point with band energies, 4 runs (50 atoms, 36 k-points): from 13 s (bands at 62 k-points) to 61 s (bands at 320 k-points) on 16 vCPUs, summing to 2.8 min.", "BoltzTraP2, band interpolation and Boltzmann transport (50 atoms, 2 bands, 200 irreducible k-points): 2 s on 4 vCPUs (AMD EPYC).", "Together these used 45 vCPU-minutes."]}}